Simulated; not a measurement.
{"formula": "Na3Sn2ClF6", "space_group": "R-3c", "property": "an insulator's quasiparticle gap, with spin–orbit coupling", "method": {"name": "G₀W₀ with spin–orbit coupling, starting from the crystal as relaxed in r²SCAN", "program": "dft", "run_in": "G₀W₀ with spin–orbit coupling", "as_run": ["G₀W₀ from r²SCAN, by the DFT code, on the structure that r²SCAN relaxed in the DFT code, with the screening's full dependence on frequency and without phonons. Each band edge is then moved as spin–orbit coupling moves it in r²SCAN."], "by_quantity": ["band gap, least direct gap: G₀W₀ from r²SCAN, plus r²SCAN's shift by spin–orbit coupling"], "in_general": "One step of many-body perturbation theory corrects the band edges, usually r²SCAN's. With elements beyond Ni, each then moves as spin–orbit coupling moves it in r²SCAN. Excitons and phonons are left out. On 23 heavy-atom crystals it missed measured gaps by 0.2 eV on average and 0.9 at worst, mostly too wide. Beyond those, CsF's was 0.8 too narrow. Copper's filled d levels make gaps about 1 eV too narrow, probably partly because our basis is incomplete. The DFT code calculates the quasiparticle levels, and r²SCAN's with and without the coupling. Our own scripts extrapolate the first in plane waves and k-points, interpolate them onto the crystal's denser bands, and add the coupling's effect.", "caveats": ["No parameter was fitted to measurement, but r²SCAN is G₀W₀'s usual start here because it came nearest to measured gaps in tests, which may have included this crystal."]}, "notes": ["G₀W₀ from r²SCAN, by the DFT code, on the structure that r²SCAN relaxed in the DFT code, with the screening's full dependence on frequency and without phonons. Each band edge is then moved as spin–orbit coupling moves it in r²SCAN."], "caution": "Some of these results are doubtful; see the notes after them.", "structure": {"cell": {"a": 5.722, "c": 42.993}, "sites": [["Na", "6b", 0, 0, 0], ["Na", "12c", 0, 0, 0.1844], ["Sn", "12c", 0, 0, 0.1081], ["Cl", "6a", 0, 0, 0.25], ["F", "36f", 0.0434, 0.418, 0.3069]], "relaxed_in": "r²SCAN", "starting_structure": "a calculated one from the Materials Cloud three-dimensional crystals database, as copied in the data set Massive Atomic Diversity"}, "values": {"band_gap_by_G₀W₀_plus_r²SCAN's_shift_by_spin–orbit_coupling_in_eV": 5.75, "least_direct_gap_by_G₀W₀_plus_r²SCAN's_shift_by_spin–orbit_coupling_in_eV": 5.95, "excess_of_the_least_direct_gap_over_the_band_gap_by_G₀W₀_plus_r²SCAN's_shift_by_spin–orbit_coupling_in_eV": 0.2}, "notes_on_the_results": {"notes": ["Band gap in G₀W₀, with spin–orbit coupling: 5.75 eV, indirect, from the zone-boundary point k = (0, 0.5, 1) to a point near k = (0.33, 0.34, 0.01). The least direct gap is 5.95 eV, at a point near k = (0.27, 0.37, 0.93). Here k is in the reciprocal axes of the conventional cell. Without the coupling the band gap is 5.77 eV. The steps and the error that follow are of that gap.", "In r²SCAN, G₀W₀'s two edge states lie 3.66 eV apart. With bare exact exchange in place of r²SCAN's exchange and correlation they would lie 10.3 eV apart, so screening takes back 4.5 eV. The quasiparticles' weights Z are 0.78 at the top and 0.83 at the bottom.", "Convergence: 16 k-points, with the screening and the empty bands cut off at 100 eV, give an unconverged 5.49 eV. Extrapolating the mesh, from 4 and 16 points, changes that by −0.02 eV. Extrapolating the basis, by runs with harder PAW files and cutoffs of up to 260 eV on a coarser mesh, and by a remainder that is fitted to higher cutoffs in small cells, changes it by +0.30 eV. An edge lies between the mesh's points, where the correction is interpolated. The numerical error is about ±0.08 eV, mostly from the basis."], "on_the_method": {"caveats": ["An edge lies between the mesh's points, where the correction is interpolated. The numerical error is about ±0.08 eV, mostly from the basis."], "uncertainty_of_the_calculation": {"band gap": "0.08 eV"}}}, "run_times": {"this_calculation": ["G₀W₀@r²SCAN quasiparticle energies with their ground state, 2 runs (24 atoms, 4 k-points): 18 s (1,027 bands, 100 eV screening cutoff) and 45 s (1,113 bands, 105 eV screening cutoff) on 4 vCPUs (AMD EPYC).", "G₀W₀@r²SCAN quasiparticle energies with their ground state, 2 runs (24 atoms): 21 s (16 k-points, 1,027 bands, 100 eV screening cutoff) and 38 s (4 k-points, 2,076 bands, 165 eV screening cutoff) on 16 vCPUs.", "G₀W₀@r²SCAN quasiparticle energies with their ground state (24 atoms, 4 k-points, 3,989 bands, 260 eV screening cutoff): 1.7 min on 60 vCPUs (AMD EPYC).", "r²SCAN single point with band energies, 2 runs (24 atoms, 32 k-points): 8 s (bands at 2 k-points) and 9 s (bands at 3 k-points) on 4 vCPUs (AMD EPYC).", "r²SCAN+SOC single point with band energies (24 atoms, 32 k-points, with a search for the band edges over many further k-points): 19 s on 16 vCPUs (AMD EPYC).", "Together these used 2.1 vCPU-hours."]}}